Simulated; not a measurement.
{"formula": "SrAcVO4", "space_group": "I4mm", "property": "effective masses", "method": {"name": "r²SCAN+U without spin–orbit coupling or phonons, as the bare bands' conductivity masses, averaged over each edge's carriers at 300 K", "program": "The DFT code and BoltzTraP2 26.3.1"}, "notes": ["A carrier's mass is the harmonic mean over directions.", "The distance to the next band is the least at one k-point, among the states within 0.1 eV of the edge.", "The masses are averaged over magnetic domains.", "The moments are held in their order, which a real crystal may have lost at 300 K. Another order, even of nearly the same energy, can halve or double a heavy mass.", "Values are capped at 50 mₑ. A heavier mass is only rough, and the interpolation's noise can make it far too light.", "These masses can depend strongly on the U, and with the same U two codes differed by a quarter in one of our tests. Real carriers in such a crystal may hop as small polarons, which are left out.", "The remaining notes are on the crystal's structure and ground state.", "In our tests on oxides, the gap in r²SCAN with a U missed measured ones by 0.5 eV on average, and was about as often too wide as too narrow.", "r²SCAN+U can choose the wrong magnetic order, or give one to a crystal that really has none."], "caution": "Some of these results are doubtful; see the notes after them.", "structure": {"cell": {"a": 3.9, "c": 12.975}, "sites": [["Sr", "2a", 0, 0, 0], ["Ac", "2a", 0, 0, 0.2863], ["V", "2a", 0, 0, 0.6363], ["O", "2a", 0, 0, 0.4734], ["O", "2a", 0, 0, 0.8072], ["O", "4b", 0, 0.5, 0.1427]], "relaxed_in": "r²SCAN+U (U = 1 eV on V)", "starting_structure": "a calculated one from the Alexandria database"}, "values": {"electron_mass_mₑ": 0.88, "electron_masses_by_direction_mₑ": {"in the ab plane": 0.58, "along c": "over 50"}, "electron_density_of_states_mass_mₑ": 2.3, "effective_density_of_conduction_states_at_300_K_per_cm3": 8.9e+19, "distance_to_the_next_conduction_band_of_its_spin_eV": 1.06, "hole_mass_mₑ": 11, "hole_masses_by_direction_mₑ": {"in the ab plane": 26, "along c": 5.0}, "hole_density_of_states_mass_mₑ": 11, "effective_density_of_valence_states_at_300_K_per_cm3": 9.7e+20, "distance_to_the_next_valence_band_of_its_spin_eV": 0.0}, "ground_state": {"method": "r²SCAN+U", "program": "dft", "energy_above_hull_meV_per_atom": 0, "magnetic_order": "antiferromagnetic"}, "notes_on_the_results": {"notes": ["Electrons: 0.58 mₑ in the ab plane and 4800 along c, with a harmonic mean of 0.88. Their density-of-states mass, with all bands and valleys, is 2.33 mₑ. At the edge's own wavevector, the next band of its spin lies 1.63 eV higher. Among the states within 0.1 eV of the edge, that vertical distance falls to about 1.06 eV.", "The gap of these bands, 0.80 eV, is well under HSE06's, 2.07, but HSE06 can overstate the gaps of such compounds, so either may be the nearer.", "The magnetic cell is twice as large as the crystal's primitive cell. That folds the bands, so the next band can be the same one, brought from another wavevector."], "on_the_method": {"known_error": "We have no test on magnets or on bands as narrow as its holes', whose masses depend strongly on the functional and the U, and whose real carriers often hop as small polarons."}}, "run_times": {"this_property": ["r²SCAN+U single point with band energies, 5 runs (14 atoms, 200 k-points, spin-polarised): from 64 s (bands at 58 k-points) to 2.9 min (bands at 320 k-points) on 16 vCPUs (Intel Xeon), summing to 11 min.", "BoltzTraP2, band interpolation and Boltzmann transport (14 atoms, 6 bands, 452 irreducible k-points): 3 s on 4 vCPUs (AMD EPYC).", "Together these used 3.0 vCPU-hours."]}}